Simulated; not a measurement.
{"fragment": "O2", "formula": "O2", "covered_by": "(EtCp)*, 3 in the cell, or 1.8 a nm²", "abbreviations": {"EtCp": "ethylcyclopentadienyl, C7H9"}, "face": "Ru(10-15)", "about": "Part of a network of reactions for the thermal atomic layer deposition of Ru on itself. The slab was cut from the crystal at rev-vdW-DF2's lattice (a = 2.711, c = 4.276 Å), and is 7.2 Å thick, with its lowest 50% of atoms held. It has narrow (0001) terraces, between steps of both close-packed sorts. In rev-vdW-DF2's tests of this slab with Cl, CO and an adatom, a finer k-mesh than the energies' moved an energy of adsorption by up to 0.01 eV (0.6%), a wider cell (where the site was the same) by 0.01 eV (0.6%), and more held layers by 0.13 eV (7.0%), where the percentages are of those energies' mean size.", "method": "Plane-wave PAW DFT in our DFT code. rev-vdW-DF2 made the structures and vibrations, from starts that learned potentials proposed, and r²SCAN+rVV10, optB88-vdW and RPBE are single points on those structures. optB88-vdW is close kin to rev-vdW-DF2, so their agreement shows little. RPBE has no dispersion, so it binds large fragments too weakly, to the slab and to each other. A star marks what is adsorbed. Energies are electronic, with no zero-point energy unless they say so. PET-MAD ran with D3 dispersion. The slab is Ru100, with its lowest 50 atoms held, in a cell of 1.69 nm² by 25 Å, with a dipole correction. Its k-mesh is 2×2 shifted for structures and 2×2 shifted for energies, which are extrapolated from a Gaussian smearing of 0.2 eV. Each energy had a search for lower electronic states. rev-vdW-DF2's also tested for a magnet, and the other methods have spin only where it found one. In a bond or a structure the slab's atoms are marked (s) and the layer's (l), and z is from the slab's highest atom under the layer alone. Atoms count as bonded within 1.22 times the sum of their covalent radii plus 0.1 Å, and hollows of different stacking aren't told apart. Wavenumbers are with the slab held still, so by the reduced mass the stretch of a bond to one of its atoms is too low, by up to about half where that atom is much the lighter. The layer is held still too, so the stretch of a heavy atom's bond to one of its light atoms can be several times too low. The layer's copies are spectators, and whatever the equation names is added to them. Every structure has that same count, which stay whole on the slab but are arranged anew, and its energy is taken against the layer alone, as its own search arranged it, which needn't be the lowest way. What is added can squeeze the spectators into the rest of a small cell, which can cost more than on a wide face at this coverage. Only a metal atom that is added, bare or in a complex, may bond to spectators, and not if one of its ligands is their like. Any other bond to one counts as another species, and so as another step. Whether such a layer would form, or last at a process's temperature, isn't tested here.", "the_layer_alone_in_rev-vdW-DF2": {"copies_by_their_bonds": {"C to 1 Ru (×4)": 2, "C to 1 Ru (×5)": 1}}, "known_errors": ["Against 9 binding energies of H, O and small molecules on Ru, Rh and Ir, derived from measurements, the mean absolute error was 0.33 eV (29% of the mean size) in rev-vdW-DF2, 0.49 (43%) in r²SCAN+rVV10, 0.33 (29%) in optB88-vdW and 0.29 (25%) in RPBE. In rev-vdW-DF2, all of them were too strong. RPBE's error is mostly that of NH₃ and two alkanes, which it binds too weakly or not at all. In rev-vdW-DF2, 7 differences between them of over 0.2 eV (0.61 on average) were 25% off, and 100% had the right sign. So rev-vdW-DF2 missed our pass mark (0.2 eV and 25%, with differences under 50% off and 85% right in sign). Trends between faces are barely tested. No measured case had a halogen, a precursor or a large ligand, or was on Mo or a compound.", "That check is of clean faces. Among spectators only two values were checked, water's binding among O on Ru and CO's barrier to burning among O on Rh (with 0.44 of a layer, against the measured 0.5), and the mean absolute error was 0.18 eV (20% of the mean size) in rev-vdW-DF2, 0.33 (37%) in r²SCAN+rVV10, 0.18 (21%) in optB88-vdW and 0.27 (30%) in RPBE. These are too few for a pass.", "A lower arrangement may exist. A fragment that is no step's reactant has seldom had such a start.", "Of 161 random states and tops on covered faces, a search twice as long from another seed found one lower by over 0.1 eV for 29 (18%), by 1.12 eV at most, and only a higher one for 25. It found one for 1 of the 2 that had none.", "In 14 random cases with no spin in the narrower cells, VASP's r²SCAN+rVV10 gave the saddles' heights over their two ends within 0.008 eV of this program's on average (1.0% of their mean size), and 0.04 eV at worst."], "search": "The learned potential PET-MAD relaxed 56 starts, and then 80 changes to the lowest. The starts brought the free molecule down onto the layer or into a hole in it, or took its poses from the clean face, so a lower form may lie behind a barrier. Some were set aside, as it broke up (32 starts); it bonded to a spectator (2 starts). Another learned potential relaxed the lowest again. DFT relaxed 5 of the proposed structures.", "reaction": "O2(g) → O2*", "its_energy_eV": {"covered": {"rev-vdW-DF2": -2.24, "r²SCAN+rVV10": -2.27, "optB88-vdW": -2.3, "RPBE": -1.38, "range": "0.92 eV, 45% of their mean size (0.06 eV without RPBE)", "signs": "agree"}, "clean": {"rev-vdW-DF2": -2.83, "r²SCAN+rVV10": -2.8, "optB88-vdW": -2.86, "RPBE": -2.23}}, "rise_from_the_clean_face_eV": {"rev-vdW-DF2": 0.59, "r²SCAN+rVV10": 0.53, "optB88-vdW": 0.56, "RPBE": 0.84, "range": "0.31 eV, 49% of their mean size (0.06 eV without RPBE)", "signs": "agree"}, "in_rev-vdW-DF2": {"bonded": "O to 1 Ru (×2)", "bonded_on_the_clean_face": "O to 1 Ru (×2)", "bonds_to_the_slab_Å": {"O1–Ru(s)": [2.0], "O2–Ru(s)": [1.97]}, "own_bonds_Å": {"O1–O2": 1.44}, "bader_charge_e": -0.91, "bader_charges_e": {"O1": -0.45, "O2": -0.46}, "work_function_eV": {"the_layer_alone": 3.8, "with_it": 4.07}, "wavenumbers_cm-1": "104 187 255 383 423 861", "to_the_nearest_spectators_Å": ["O1–H(l) 1.99", "O2–H(l) 2.11", "O2–H(l) 2.35"], "structure_Å": "O1 0.00 0.00 1.84; O2 -1.34 -0.49 1.65; Ru(s) -0.47 -0.15 -0.09; H(l) -0.76 1.78 2.33; H(l) -0.31 -2.22 2.28; H(l) -3.56 -1.24 1.61"}, "notes": ["Some of the clean face's values are from a cell of another width."], "doubts": ["Some of these results are doubtful; see the notes after them."], "notes_on_the_results": {"doubts": ["In rev-vdW-DF2 4 of 5 starts of O2* didn't stay as they were. The lowest of those became 2 O*, 2.58 eV below the given state, which may be short-lived.", "On PET-MAD 32 of 56 starts of O2* broke up, so it may split where it reaches the slab, as most of those starts put it in a ready hole in the layer. Its state is only the lowest that stayed whole.", "In rev-vdW-DF2 2 of 3 starts of O2* on the clean face didn't stay as they were. The lowest of those became 2 O*, 2.82 eV below the given state, which may be short-lived.", "On PET-MAD 13 of 40 starts of O2* on the clean face broke up, so it may split as it lands. Its state is only the lowest that stayed whole."]}, "run_times": ["a search for a fragment's layers with the learned potential PET-MAD (260 atoms): 8,901 s on 16 vCPUs (AMD EPYC).", "anneals by molecular dynamics, and relaxations with a learned potential, and not DFT (148 atoms): 145 s on one shared H100.", "relaxations with a learned potential, and not DFT, 2 runs (148 to 150 atoms): 2 to 5 s each on one shared H100.", "rev-vdW-DF2 relaxation of a slab in our DFT code, 9 runs (148 to 150 atoms): 426 to 3,974 s each on 16 vCPUs (AMD EPYC, Intel Xeon).", "rev-vdW-DF2 single point on a slab in our DFT code, with a search for lower electronic states, 4 runs (148 to 150 atoms): 83 to 1,580 s each on 16 vCPUs (AMD EPYC, Intel Xeon).", "a search for a fragment's poses with the learned potential PET-MAD (102 atoms): 340 s on 16 vCPUs (AMD EPYC).", "a search for a fragment's poses among spectators with the learned potential PET-MAD (150 atoms): 1,771 s on 16 vCPUs (Intel Xeon).", "r²SCAN+rVV10 single point on a slab in our DFT code, with a search for lower electronic states, 2 runs (148 to 150 atoms): 333 to 1,138 s each on 16 vCPUs (AMD EPYC, Intel Xeon).", "optB88-vdW single point on a slab in our DFT code, with a search for lower electronic states, 2 runs (148 to 150 atoms): 184 to 346 s each on 16 vCPUs (Intel Xeon).", "RPBE single point on a slab in our DFT code, with a search for lower electronic states, 2 runs (148 to 150 atoms): 119 to 281 s each on 16 vCPUs (Intel Xeon).", "rev-vdW-DF2 force constants of an adsorbate by finite differences in our DFT code (150 atoms): 1,308 s on 16 vCPUs (Intel Xeon)."]}